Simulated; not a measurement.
{"formula": "Cs4SrPu3O12", "space_group": "Im-3m", "property": "effective masses", "method": {"name": "r²SCAN without spin–orbit coupling or phonons, as the bare bands' conductivity masses, averaged over each edge's carriers at 300 K", "program": "The DFT code and BoltzTraP2 26.3.1", "known_error": "We have no test on magnets or on bands as narrow as its electrons', whose masses depend strongly on the functional, and whose real carriers often hop as small polarons."}, "notes": ["The distance to the next band is the least at one k-point, among the states within 0.1 eV of the edge.", "A density-of-states mass is that of one band with both spins which would hold as many carriers.", "The moments are held in their order, which a real crystal may have lost at 300 K. Another order, even of nearly the same energy, can halve or double a heavy mass.", "In reality an actinide's 5f bands are much changed by spin–orbit coupling and by correlation, which are left out, so the figures for any edge that is made of them are only a rough guide.", "The remaining notes are on the crystal's structure and ground state.", "A partly filled 5f shell has several states in r²SCAN, and a calculation can end in one that is up to 0.1 eV per atom above the lowest, with another gap and another ranking of the magnetic orders.", "r²SCAN puts the filled 5f levels of plutonium too high and the empty ones too low, so the real gap may be much wider than r²SCAN's, as it was by 1.5 to 2 eV in our tests of three dioxides.", "The ground state's two gaps alone don't show whether spin–orbit coupling has inverted the bands.", "With spin–orbit coupling a gap in r²SCAN is usually too narrow, unless the bands are inverted, so it needn't be nearer the real one than the gap without.", "r²SCAN can choose the wrong magnetic order, or give one to a crystal that really has none."], "caution": "Some of these results are doubtful; see the notes after them.", "values": {"electron_mass_mₑ": 3.5, "electron_density_of_states_mass_mₑ": 9.6, "effective_density_of_conduction_states_at_300_K_per_cm3": 7.4e+20, "conduction_bottom_at": "H", "distance_to_the_next_conduction_band_of_its_spin_eV": 0.0, "distance_to_the_conduction_bottom_of_the_other_spin_eV": 1.2, "hole_mass_mₑ": 1.4, "hole_density_of_states_mass_mₑ": 1.3, "effective_density_of_valence_states_at_300_K_per_cm3": 3.6e+19, "valence_top_at": "P", "distance_to_the_next_valence_band_of_its_spin_eV": 0.25, "distance_to_the_valence_top_of_the_other_spin_eV": 1.05}, "structure": {"cell": {"a": 8.84}, "sites": [["Cs", "8c", 0.25, 0.25, 0.25], ["Sr", "2a", 0, 0, 0], ["Pu", "6b", 0, 0.5, 0.5], ["O", "12d", 0.25, 0, 0.5], ["O", "12e", 0.2858, 0, 0]], "relaxed_in": "r²SCAN", "starting_structure": "a calculated one from the Alexandria database"}, "ground_state": {"method": "r²SCAN", "program": "dft", "energy_above_hull_meV_per_atom": 34, "magnetic_order": "ferromagnetic"}, "notes_on_the_results": {"notes": ["Spin–orbit coupling, which is left out, takes much of r²SCAN's gap, so the real masses may be far from these, and even several times lighter.", "Three bands of one spin meet at the conduction bottom, to within 5 meV.", "The gap of these bands, 0.37 eV, is well under HSE06's, 1.85, so their edges may be other states than the real ones, or have other shapes.", "The remaining notes are on the crystal's structure and ground state.", "The ground state's moments on plutonium are the spins alone, without the orbital moments that spin–orbit coupling brings. The real moments on plutonium, and their order, may be quite different, or they may vanish."]}, "run_times": {"this_property": ["r²SCAN single point with band energies, 7 runs (20 atoms, 256 k-points, spin-polarised): from 36 s (bands at 16 k-points) to 5.4 min (bands at 229 k-points) on 16 vCPUs (Intel Xeon), summing to 14 min.", "BoltzTraP2, band interpolation and Boltzmann transport (20 atoms, 9 bands, 394 irreducible k-points): 10 s on 4 vCPUs (Intel Xeon).", "Together these used 3.8 vCPU-hours."]}}